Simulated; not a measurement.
{"material": "amorphous Ta₀.₇Si₀.₃O₂.₀₁N₀.₂₂ on GaN", "family": "amorphous insulators on GaN and silicon carbide", "design": {"channel": "GaN", "host": "Ta", "guest": "Si", "share": 0.3, "nitrogen": 0.1}, "what": "one cell of amorphous Ta₀.₇Si₀.₃O₂.₀₁N₀.₂₂", "formula": "Ta23N7O67Si10", "method": "Quenched from the melt with the learned potential PET-MAD, which also gave the vibrations, and relaxed with its cell in r²SCAN (our DFT code). The gap with vibrations is from one snapshot, so its difference from the gap at rest is noisy. A gap is at Γ. It passes over one filled level for every 20 anions, and up to as many empty ones that are spread over fewer than ten atoms. The optical permittivity is from r²SCAN in VASP.", "check_against_measurements": {"summary": "Barriers for holes were compared with 18 photoemission values from three groups, mostly of simple oxides on GaN. A change of insulator within one group's values was 0.63 eV off, against 1.03 eV for predicting no change, but among the metal oxides alone it was hardly better than predicting no change. Barriers for electrons failed the same check (1.6 eV off, no better than no change), and oxynitrides, the interface's own dipole and the other properties are unchecked.", "properties": {"barrier for holes": {"bar": "missed, with an error in a change of 0.63 eV, where 0.5 was allowed and predicting no change gives 1.03", "least_change_taken_as_resolved": "0.65 eV"}}, "failed": {"barrier for electrons": "an error in a change of 1.63 eV, against a bar of 0.50 and 1.60 for predicting no change"}}, "known_limit": "Against 12 measured cases on GaN and SiC, ten of this method's conduction edges were within about 0.8 eV, as often high as low. MgO's was about 3 eV too low, and that of an oxide of Al and Ti 1.5 eV too high. So a change in the barrier for electrons between insulators was no better than predicting none.", "caveats": ["By our own rule, a cell is partly crystallised if its cations' strongest Bragg peak is over half a perfect crystal's. Glassy ones have 0.15 to 0.4 of it, and some lie between.", "The hybrid's gaps of these glasses can miss those of real films by about 2 eV either way. Silica's is 9.9 eV against a measured 8.9 (Afanas'ev and Stesmans, 2000), and MgO's barriers on GaN are 2.3 eV for holes and 0.1 for electrons, against a measured 1.2 and 2.8 (Supardan and colleagues, 2019)."], "quench_ps": 14.1, "partly_crystallised": false, "density_g_cm3": 5.701, "optical_permittivity_zz": 3.515, "gap_ev": {"r2scan": 3.446, "hse06": 4.339, "dielectric_dependent_pbe0": 5.384, "dielectric_dependent_pbe0_with_vibrations": 5.664}, "cations": {"Si": {"anions_around": 4.0, "median_bond_angstrom": 1.638}, "Ta": {"anions_around": 5.13, "median_bond_angstrom": 1.939}}, "largest_force_left_ev_angstrom": 0.059, "structure_from_learned_potential": {"lattice_angstrom": [[11.751, 0.0, 0.0], [0.0, 11.751, 0.0], [0.0, 0.0, 11.751]], "sites_fractional": [["O", 0.5889, 0.0084, 0.9932], ["O", 0.9848, 0.8078, 0.5899], ["O", 0.1788, 0.5333, 0.3392], ["O", 0.0886, 0.0947, 0.263], ["N", 0.5533, 0.6786, 0.4857], ["O", 0.5795, 0.7734, 0.2989], ["Ta", 0.4941, 0.0075, 0.8603], ["Ta", 0.6997, 0.6764, 0.9753], ["Ta", 0.2761, 0.7986, 0.8475], ["Ta", 0.5438, 0.9583, 0.328], ["Si", 0.2292, 0.1472, 0.6078], ["Si", 0.6646, 0.6992, 0.3879], ["Ta", 0.5664, 0.4499, 0.3071], ["N", 0.7701, 0.786, 0.8923], ["O", 0.0064, 0.9463, 0.0524], ["O", 0.6828, 0.2375, 0.6051], ["Ta", 0.8645, 0.3942, 0.3107], ["O", 0.5792, 0.3977, 0.4691], ["O", 0.733, 0.1578, 0.0875], ["Ta", 0.6329, 0.287, 0.1066], ["O", 0.8737, 0.0539, 0.8939], ["O", 0.0547, 0.7139, 0.3967], ["O", 0.6577, 0.9974, 0.2225], ["Si", 0.1918, 0.0453, 0.1828], ["O", 0.8928, 0.2835, 0.9211], ["O", 0.4608, 0.3717, 0.7621], ["O", 0.6164, 0.7631, 0.6843], ["O", 0.5925, 0.5768, 0.8871], ["N", 0.7958, 0.9778, 0.6299], ["O", 0.2773, 0.2654, 0.6575], ["Ta", 0.8089, 0.1349, 0.6201], ["Ta", 0.0437, 0.8287, 0.1476], ["O", 0.5117, 0.2096, 0.1321], ["Ta", 0.5973, 0.4333, 0.8249], ["O", 0.5661, 0.4411, 0.1494], ["N", 0.3747, 0.111, 0.8786], ["O", 0.1859, 0.5917, 0.6561], ["O", 0.5719, 0.7438, 0.0504], ["Ta", 0.1223, 0.5444, 0.8013], ["O", 0.3489, 0.4616, 0.5933], ["O", 0.0783, 0.1699, 0.8783], ["N", 0.7458, 0.4041, 0.7506], ["O", 0.3294, 0.7895, 0.0102], ["Ta", 0.8901, 0.8937, 0.9376], ["O", 0.9575, 0.518, 0.3581], ["O", 0.222, 0.6494, 0.8796], ["O", 0.9129, 0.1906, 0.7267], ["O", 0.7113, 0.3386, 0.2658], ["Si", 0.3323, 0.3793, 0.7056], ["O", 0.6118, 0.9363, 0.4758], ["O", 0.3025, 0.0882, 0.255], ["Si", 0.5486, 0.6566, 0.6282], ["O", 0.2754, 0.4195, 0.1489], ["O", 0.1793, 0.81, 0.7174], ["Ta", 0.8819, 0.4215, 0.8423], ["N", 0.5752, 0.0259, 0.7227], ["O", 0.0452, 0.6415, 0.1873], ["O", 0.001, 0.4356, 0.7413], ["O", 0.7936, 0.6559, 0.1078], ["O", 0.8741, 0.1676, 0.4833], ["O", 0.4146, 0.6559, 0.6769], ["Ta", 0.2952, 0.4292, 0.2938], ["O", 0.4073, 0.8756, 0.3999], ["O", 0.9431, 0.8472, 0.261], ["O", 0.9839, 0.8796, 0.8038], ["O", 0.3603, 0.7095, 0.233], ["O", 0.2068, 0.0672, 0.7151], ["Ta", 0.4364, 0.7908, 0.121], ["Ta", 0.648, 0.9167, 0.6309], ["Ta", 0.016, 0.1305, 0.4031], ["Ta", 0.419, 0.72, 0.3876], ["O", 0.8146, 0.5386, 0.9379], ["O", 0.203, 0.0921, 0.0558], ["Si", 0.0389, 0.791, 0.7145], ["O", 0.6052, 0.5307, 0.6555], ["O", 0.0231, 0.5088, 0.946], ["Si", 0.3105, 0.5943, 0.6034], ["O", 0.5066, 0.1077, 0.3648], ["Si", 0.6912, 0.025, 0.0899], ["O", 0.676, 0.57, 0.3295], ["O", 0.4389, 0.325, 0.3193], ["O", 0.8982, 0.4524, 0.1584], ["Si", 0.9432, 0.1661, 0.8619], ["O", 0.8107, 0.409, 0.4755], ["O", 0.4309, 0.5381, 0.3284], ["Ta", 0.9341, 0.8182, 0.4356], ["O", 0.3225, 0.1183, 0.5075], ["N", 0.7887, 0.7559, 0.4285], ["O", 0.2434, 0.4305, 0.7973], ["O", 0.3066, 0.6654, 0.4861], ["O", 0.4509, 0.9315, 0.1853], ["O", 0.1129, 0.1579, 0.5263], ["O", 0.2342, 0.2905, 0.36], ["Ta", 0.9333, 0.5823, 0.0654], ["O", 0.6216, 0.3374, 0.9479], ["O", 0.7868, 0.9343, 0.0612], ["O", 0.9716, 0.9818, 0.429], ["Ta", 0.6925, 0.3963, 0.5757], ["Ta", 0.2161, 0.0798, 0.8891], ["Si", 0.0615, 0.5994, 0.3235], ["O", 0.1952, 0.9224, 0.9054], ["O", 0.1821, 0.905, 0.1894], ["O", 0.9777, 0.7425, 0.0143], ["O", 0.015, 0.6647, 0.7657], ["O", 0.4219, 0.8646, 0.8229], ["O", 0.957, 0.2711, 0.3203], ["Ta", 0.3609, 0.1833, 0.3646]]}, "structure_after_r2scan": {"lattice_angstrom": [[11.681, -0.32, -0.078], [-0.32, 11.915, 0.119], [-0.078, 0.119, 11.756]], "sites_fractional": [["O", 0.5822, 0.0042, 0.9968], ["O", 0.9859, 0.8073, 0.588], ["O", 0.1764, 0.5289, 0.3417], ["O", 0.0843, 0.0979, 0.2519], ["N", 0.5567, 0.6808, 0.485], ["O", 0.5794, 0.7777, 0.2979], ["Ta", 0.4936, 0.9983, 0.8576], ["Ta", 0.694, 0.6692, 0.9818], ["Ta", 0.2674, 0.805, 0.8557], ["Ta", 0.5462, 0.9658, 0.3317], ["Si", 0.2249, 0.1463, 0.61], ["Si", 0.6652, 0.7048, 0.3861], ["Ta", 0.5678, 0.4541, 0.3092], ["N", 0.7646, 0.7863, 0.9059], ["O", 0.0062, 0.936, 0.0506], ["O", 0.686, 0.2308, 0.602], ["Ta", 0.8684, 0.3895, 0.3108], ["O", 0.5835, 0.3986, 0.4699], ["O", 0.7232, 0.1687, 0.0841], ["Ta", 0.6249, 0.2924, 0.1074], ["O", 0.8846, 0.0566, 0.8813], ["O", 0.0612, 0.7136, 0.3951], ["O", 0.6615, 0.005, 0.2236], ["Si", 0.1903, 0.0484, 0.1817], ["O", 0.8999, 0.2803, 0.912], ["O", 0.45, 0.3747, 0.7603], ["O", 0.6291, 0.7571, 0.6844], ["O", 0.5891, 0.575, 0.8826], ["N", 0.8009, 0.98, 0.6385], ["O", 0.2602, 0.2651, 0.6675], ["Ta", 0.8136, 0.1347, 0.6131], ["Ta", 0.0463, 0.8194, 0.1489], ["O", 0.5007, 0.2135, 0.1343], ["Ta", 0.592, 0.4353, 0.8203], ["O", 0.5695, 0.4437, 0.1513], ["N", 0.3792, 0.1015, 0.8695], ["O", 0.1922, 0.6036, 0.6634], ["O", 0.5704, 0.7349, 0.0569], ["Ta", 0.1205, 0.5488, 0.802], ["O", 0.3314, 0.4598, 0.591], ["O", 0.0899, 0.1768, 0.8715], ["N", 0.7414, 0.3989, 0.752], ["O", 0.3339, 0.8041, 0.0159], ["Ta", 0.888, 0.9026, 0.9371], ["O", 0.9533, 0.5203, 0.3608], ["O", 0.2144, 0.6554, 0.8904], ["O", 0.9242, 0.1965, 0.714], ["O", 0.7095, 0.3419, 0.2695], ["Si", 0.3192, 0.3812, 0.7073], ["O", 0.6199, 0.9428, 0.4771], ["O", 0.2996, 0.0885, 0.2617], ["Si", 0.5588, 0.6508, 0.6267], ["O", 0.2744, 0.4226, 0.1538], ["O", 0.1735, 0.8156, 0.7234], ["Ta", 0.8808, 0.4215, 0.8432], ["N", 0.5793, 0.0152, 0.7232], ["O", 0.0495, 0.6403, 0.1886], ["O", 0.9956, 0.441, 0.7389], ["O", 0.7933, 0.6438, 0.1102], ["O", 0.8717, 0.1537, 0.4697], ["O", 0.426, 0.6441, 0.675], ["Ta", 0.292, 0.4291, 0.2985], ["O", 0.4125, 0.8724, 0.4027], ["O", 0.9409, 0.8356, 0.2552], ["O", 0.9745, 0.8713, 0.8039], ["O", 0.3586, 0.71, 0.233], ["O", 0.201, 0.0607, 0.714], ["Ta", 0.4427, 0.7952, 0.1259], ["Ta", 0.6528, 0.9125, 0.6325], ["Ta", 0.0173, 0.1294, 0.3944], ["Ta", 0.4211, 0.7196, 0.3869], ["O", 0.8119, 0.535, 0.9381], ["O", 0.2082, 0.094, 0.0539], ["Si", 0.0331, 0.7902, 0.716], ["O", 0.6127, 0.5276, 0.6531], ["O", 0.02, 0.5074, 0.9446], ["Si", 0.3131, 0.5933, 0.6052], ["O", 0.506, 0.1094, 0.3666], ["Si", 0.689, 0.0336, 0.089], ["O", 0.6742, 0.5793, 0.3288], ["O", 0.4382, 0.3283, 0.3213], ["O", 0.9021, 0.4482, 0.1602], ["Si", 0.9542, 0.1723, 0.8499], ["O", 0.8179, 0.3985, 0.4793], ["O", 0.4329, 0.5374, 0.3298], ["Ta", 0.9414, 0.8162, 0.4316], ["O", 0.3264, 0.1292, 0.5169], ["N", 0.7907, 0.7623, 0.4292], ["O", 0.2363, 0.436, 0.7981], ["O", 0.309, 0.6616, 0.4858], ["O", 0.4526, 0.9338, 0.1912], ["O", 0.1123, 0.152, 0.5218], ["O", 0.2333, 0.2842, 0.3603], ["Ta", 0.9316, 0.5796, 0.0625], ["O", 0.6124, 0.3436, 0.949], ["O", 0.7875, 0.9544, 0.0547], ["O", 0.9757, 0.9781, 0.4196], ["Ta", 0.6984, 0.3886, 0.577], ["Ta", 0.2186, 0.079, 0.8875], ["Si", 0.0637, 0.5992, 0.3254], ["O", 0.1871, 0.9243, 0.9111], ["O", 0.1793, 0.9099, 0.1919], ["O", 0.9813, 0.7343, 0.0148], ["O", 0.011, 0.6613, 0.762], ["O", 0.4174, 0.856, 0.8164], ["O", 0.9637, 0.2735, 0.3191], ["Ta", 0.3624, 0.1857, 0.3683]]}, "run_times": ["r²SCAN and HSE06 on the channel's crystal in our DFT code (4 atoms): 11 s on 16 vCPUs (Intel Xeon).", "melt, quench and vibrations of the glass with PET-MAD, 6 runs (107 atoms): 1,890 to 1,976 s each on 4 vCPUs (AMD EPYC).", "r²SCAN relaxation of the glass in our DFT code, 6 runs (107 atoms): 198 to 569 s each on 16 vCPUs (Intel Xeon).", "levels of the glass in our DFT code, once with HSE06 and twice with dielectric-dependent PBE0, 6 runs (107 atoms): 287 to 673 s each on 16 vCPUs (Intel Xeon).", "melt and quench of the insulator on the channel with PET-MAD, 10 runs (283 atoms): 1,094 to 1,608 s each on 16 vCPUs (AMD EPYC).", "r²SCAN relaxation of the stack in our DFT code, 10 runs (373 atoms): 420 to 761 s each on 16 vCPUs (Intel Xeon)."]}